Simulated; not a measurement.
{"formula": "LaOsSi", "space_group": "P4/nmm", "property": "relaxed structure and formation energy", "method": {"name": "r²SCAN", "program": "our DFT code", "known_error": "On alloys and other crystals with few anions or none in our tests, it missed measured formation enthalpies by 0.05 eV per atom and volumes by 1.5% on average. Its competing phases and elements may have used any of our builds. Put on one zero, their energies agreed within 0.13 meV per atom in nine of ten, but about one magnetic run in fifty ended in another state."}, "notes": ["A learned potential took the relaxation's first steps, and DFT finished it. No distortion of lower symmetry was looked for, except any that an order of spins or orbitals brings, so the crystal may be unstable against one.", "The values with spin–orbit coupling rest on a further run, with no atom moved. All the others leave it out. In our tests on six compounds, our DFT code and VASP differed by 0.01 eV per atom on average in the coupling's effect on the formation energy.", "The hull is built from a list of measured and predicted phases of these elements, in the same method. Most of those were relaxed by a learned potential and then loosely by DFT, which in a few left the potential's cell as it was.", "In our tests the cohesive energies of 22 transition metals missed by 0.4 eV per atom on average, and a compound carries its elements' errors in proportion.", "The states at the Fermi level are averaged over about 0.1 eV.", "The formation energy is relative to double hcp La, hcp Os and diamond Si.", "Our list of phases has no other structure of this formula, so none was compared."], "structure": {"origin_choice": 2, "cell": {"a": 4.254, "c": 7.223}, "sites": [["La", "2c", 0.25, 0.25, 0.3137], ["Os", "2a", 0.75, 0.25, 0], ["Si", "2c", 0.25, 0.25, 0.8361]], "relaxed_in": "r²SCAN", "before_relaxation": {"source": "a calculated one from the Open Quantum Materials Database", "space_group": "P4/nmm", "origin_choice": 2, "cell": {"a": 4.25, "c": 7.176}, "sites": [["La", "2c", 0.25, 0.25, 0.3183], ["Os", "2a", 0.75, 0.25, 0], ["Si", "2c", 0.25, 0.25, 0.8302]]}}, "values": {"formation_energy_eV_per_atom": -0.706, "energy_above_hull_meV_per_atom": 0, "cohesive_energy_eV_per_atom": 6.28, "band_gap_eV": 0.0, "states_at_fermi_level_per_eV_per_atom": 0.72, "unenhanced_sommerfeld_coefficient_mJ_per_K2_per_mol_of_atoms": 1.71, "density_g_per_cm3": 9.08, "volume_Å3_per_atom": 21.78, "magnetic_order": "none", "formation_energy_with_spin_orbit_eV_per_atom": -0.691, "band_gap_with_spin_orbit_eV": 0.0, "states_at_fermi_level_with_spin_orbit_per_eV_per_atom": 0.78, "dimensions_of_bonding": 3, "is_polar": false, "nearest_neighbours_Å": {"Os–Si": 2.43, "La–Os": 3.11}, "neighbours": {"La": "4 Os at 3.11 Å, 6 Si (4 at 3.20, 1 at 3.45 and 1 at 3.77 Å) and 4 La at 4.04 Å", "Os": "4 Si at 2.43 Å, 4 Os at 3.01 Å and 4 La at 3.11 Å", "Si": "4 Os at 2.43 Å and 6 La (4 at 3.20, 1 at 3.45 and 1 at 3.77 Å)"}, "shortest_distances_of_other_pairs_Å": {"Si–Si": 3.83}, "lowest_mixture_of_other_formulas": [{"formula": "LaOs2Si2", "space_group": "I4/mmm", "share_of_atoms": 0.702, "formation_energy_eV_per_atom": -0.759, "structure_is_from": "the Materials Project"}, {"formula": "La5OsSi2", "space_group": "Pbam", "share_of_atoms": 0.21, "formation_energy_eV_per_atom": -0.554, "structure_is_by_analogy": true}, {"formula": "La7Os3", "space_group": "Pnma", "share_of_atoms": 0.088, "formation_energy_eV_per_atom": -0.198, "structure_is_by_analogy": true}], "energy_above_that_mixture_meV_per_atom": -39}, "notes_on_the_results": {"notes": ["No lower state came from starting with parallel or opposed spins."]}, "run_times": {"relaxation_and_ground_state": ["The learned potential PET-MAD, first guess at the structure, which DFT may not use (6 atoms): 8 s on 4 vCPUs (AMD EPYC).", "Our DFT code, r²SCAN single point, 10 runs: from 4 s (6 atoms, 64 k-points, spin-polarised) to 13 s (12 atoms, 128 k-points, spin-polarised, light settings) on 4 vCPUs, summing to 82 s.", "Our DFT code, r²SCAN single point (12 atoms, 128 k-points, spin-polarised, light settings): 19 s on 16 vCPUs (Intel Xeon).", "Our DFT code, r²SCAN relaxation (6 atoms, 294 k-points, 7 steps): 10 s on 4 vCPUs (AMD EPYC).", "Our DFT code, r²SCAN single point with band energies (6 atoms, 384 k-points, bands at 160 k-points): 8 s on 4 vCPUs (AMD EPYC).", "Our DFT code, r²SCAN single point with density of states (6 atoms, 128 k-points, 1,024-point k-mesh for the density of states): 7 s on 4 vCPUs (AMD EPYC).", "Our DFT code, r²SCAN+SOC single point with density of states (6 atoms, 128 k-points, 1,024-point k-mesh for the density of states): 12 s on 16 vCPUs (Intel Xeon).", "Together these used 16 vCPU-minutes."]}}